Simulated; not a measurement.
{"formula": "BaLaON", "space_group": "Pca2_1", "property": "dielectric response", "method": {"name": "r²SCAN perturbation theory, at 0 K", "program": "dft", "known_error": "In our tests against measurements, in r²SCAN, electronic permittivities of main-group and closed-shell compounds were typically 4% too high (65 crystals), and static ones under 20 were 4% off (85, mostly measured at room temperature)."}, "notes": ["In our tests on crystals that have gaps under 1.5 eV and no Pb or Bi, the electronic permittivity was up to 40% off.", "The indices and the reflectance, at normal incidence, hold well below the gap and above the vibrations, and the polarisability is by Clausius and Mossotti's relation. A single permittivity is a mean over directions, and the single index and the reflectance follow from the mean electronic permittivity. The principal indices are listed lowest first, and the birefringence is their spread.", "Tensors have x along a and y in the plane of a and b, and a Born tensor is that of the atom at its site's listed position, with a row for each direction of the field.", "The listed frequencies are harmonic, at Γ and transverse, with each degenerate set given once. Stability away from Γ wasn't calculated.", "The static permittivity is for a cell that keeps its shape, so it leaves out any part from a piezoelectric strain.", "The remaining notes are on the crystal's structure and ground state.", "The gap in r²SCAN is typically 20 to 30% too narrow, by our tests."], "caution": "Some of these results are doubtful; see the notes after them.", "structure": {"cell": {"a": 7.524, "b": 8.709, "c": 5.713}, "sites": [["Ba", "4a", 0.084, 0.1315, 0], ["La", "4a", 0.0858, 0.6177, -0.0078], ["O", "4a", 0.068, 0.1403, 0.5288], ["N", "4a", 0.095, 0.6073, 0.5669]], "relaxed_in": "r²SCAN", "starting_structure": "a calculated one from the Open Quantum Materials Database"}, "values": {"static_permittivity": 15.6, "electronic_permittivity": 4.94, "ionic_permittivity": 10.7, "refractive_index": 2.22, "principal_refractive_indices": [2.185, 2.235, 2.249], "birefringence": 0.064, "reflectance_below_the_gap": 0.144, "electronic_polarisability_Å3_per_formula_unit": 12.7, "static_permittivity_tensor": [[13.3, 0, 0], [0, 12.0, 0], [0, 0, 21.5]], "electronic_permittivity_tensor": [[5.06, 0, 0], [0, 4.77, 0], [0, 0, 5.0]], "born_charges_e": [{"site": "Ba", "mean": 2.62, "tensor": [[2.43, -0.1, 0.03], [0.1, 2.95, 0.02], [-0.01, -0.01, 2.47]]}, {"site": "La", "mean": 3.3, "tensor": [[3.6, 0.2, 0], [0.04, 2.69, -0.05], [0.04, -0.07, 3.63]]}, {"site": "O", "mean": -2.55, "tensor": [[-2.29, 0.4, 0.01], [0.04, -3.04, 0.04], [-0.05, 0.17, -2.33]]}, {"site": "N", "mean": -3.37, "tensor": [[-3.74, -0.53, 0], [-0.02, -2.59, -0.01], [0.05, -0.26, -3.77]]}], "infrared_active_frequencies_cm-1": [38, 73, 82, 82, 87, 108, 114, 115, 129, 133, 139, 141, 155, 162, 164, 166, 174, 185, 230, 234, 238, 260, 267, 270, 271, 295, 306, 306, 324, 386, 430, 434, 510], "permittivity_that_each_adds": [0.01, 0.13, 0.0, 0.19, 0.24, 0.03, 0.1, 0.0, 0.0, 0.01, 0.13, 0.03, 0.02, 2.08, 0.0, 0.0, 0.0, 0.0, 0.13, 0.12, 0.03, 1.49, 0.01, 1.28, 0.11, 1.96, 0.04, 0.05, 2.28, 0.14, 0.01, 0.0, 0.03], "other_optical_frequencies_cm-1": [69, 83, 89, 130, 138, 149, 169, 245, 261, 292, 357, 499], "highest_polar_longitudinal_frequency_cm-1": 525}, "ground_state": {"method": "r²SCAN", "program": "dft", "energy_above_hull_meV_per_atom": 52, "magnetic_order": "none"}, "notes_on_the_results": {"notes": ["The k-mesh may be coarse for the vibrations. It wasn't refined further, since a small error in their forces would change the static permittivity by under 4%.", "The least direct gap is only 1.49 eV in r²SCAN, whose gaps are usually too narrow, so the electronic permittivity and the figures that grow with it may be too large. In our tests r²SCAN's ε∞ was 7% above measurement in GaAs, but 29% in Cu₂O, whose band edge has d states.", "Of the 10.7 that the ions add to the mean permittivity, 2.28 comes from the vibration at 324 cm⁻¹ (kinetic energy 81% N), 2.08 from that at 162 cm⁻¹ (91% O) and 1.96 from that at 295 cm⁻¹ (82% O). The lowest vibration that adds 0.1 or more is at 73 cm⁻¹ (51% La and 40% Ba), and adds 0.13. The polar vibrations' mean frequency, weighted by what each adds and taken over inverse squares, is 196 cm⁻¹.", "The lowest optical vibration's kinetic energy is 57% Ba and 32% La, and the highest one's 88% N."]}, "run_times": {"this_property": ["r²SCAN DFPT Γ-point phonons, permittivity and Born charges with their ground state (16 atoms, 60 k-points, further k-points of its own for the field's response): 1.8 min on 16 vCPUs (AMD EPYC)."]}}